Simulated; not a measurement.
{"material": "amorphous Si₃N₄", "defect": "interstitial Ag", "method": "These results are calculated by density functional theory, in the hybrid HSE06 unless a key names another functional. The film is modelled by 6 periodic cells, with no surface, which were chosen from 32 for a low energy, a wide gap and few dangling bonds. First learned NEP potentials quenched them from the melt at about 20 K/ps and a chosen density, with springs against gas molecules, and the learned PET-MAD-S 1.6 annealed those. r²SCAN then aged each by keeping whichever of over 100 local disturbances lowered it, and r²SCAN+rVV10 relaxed it to zero stress. Plain r²SCAN then relaxed its atoms once more. Each site is a random hollow of a cell. The film only relaxes about the defect, and isn't melted or annealed with it, so an impurity that was there during growth may be bonded otherwise. The search can move the defect by a bond or more, and to another place at each charge. Our plane-wave PAW DFT code relaxed each charge at fixed volume and spin, first in r²SCAN (500 eV) from distorted starts and from the neighbouring charges' structures, and then in HSE06 (450 eV) from the best of those, and at some sites also from the bond that two holes make in the cell with nothing added, at Γ. Spin–orbit coupling and zero-point motion are left out. Charged cells have Kumagai and Oba's correction, and vertical levels that of Gake et al., both in our own code, with the film's dielectric constants from perturbation theory in r²SCAN, at Γ in one to three of its cells. A carrier that is trapped away from the defect gets a point charge of its own, even in a neutral cell. Where such a neutral has one pair and no spin, the defect's point charge is shifted by the dipole of the ions' moves. With a distant carrier the correction is rough, and can be off by more than the error stated below.", "known_error": "In our tests, mostly on vacancies, H and main-group guests in oxides and nitrides, a site's thermodynamic level in HSE06 moved by 0.05 eV in VASP at the same structures (root mean square), by 0.2 in a cell four times as large, and by 0.2 with 60% more starts, which moved a mean of six sites by 0.1. Most hardly moved, and a few by 1 eV or more. Those starts moved HSE06's vertical levels by 0.4 eV, and formation energies in both HSE06 and r²SCAN by 0.2, apart from two sites in Si₃N₄. Where we compared them, HSE06's gaps of such cells lay from about 1.5 eV under measured ones (SiO₂ and AlN) to about 1 over (Nb₂O₅), so whether a level near an edge is in a real film's gap isn't settled.", "check_against_measurements": "We found no measured level of an identified defect in an amorphous nitride. In HSE06, eleven vertical levels in amorphous oxides were 0.9 eV from measured absorption, photoemission and detrapping energies (root mean square), which misses our bar of 0.6, though an absorption also has the attraction that these leave out. The error in a change was 1.2 eV, against 2.1 for predicting none. HSE06's thermodynamic levels in two silicate glasses failed against redox potentials in melts: under 80% of pairs were in order, and changes were worse than predicting none. A melt compensates each charge and these cells don't, and the errors follow the defect's charge, by about 1 eV for each unit.", "definitions": "A level is the Fermi level at which two relaxed charges are equal in energy, whatever barrier lies between them. A vertical level keeps the atoms of its first charge, and has no attraction between electron and hole. Each method's edges are its own highest filled and lowest empty levels of the same cell with nothing added. They can be tail states, and they and the film's own traps can lie on the miscoordinated atoms that a fast quench leaves. U is the level at which a charge gains an electron less that at which it loses one. It is given only at sites where every carrier is on or beside the defect, and the spin on the Ag changes in both steps with no bond between anions made or broken, so its mean needn't be the difference of the mean levels. A carrier counts as spread if under about half of it lies in a sphere of 15 atoms' volume. So small a cell can't hold a shallow, hydrogen-like state. A state with no unpaired electron is spin-restricted. Each method has its own state of each charge, which is the lowest that it found before any correction, except that one with a spread carrier has to be 0.7 eV lower to count, and one with a carrier trapped elsewhere 0.5 eV. Charges that weren't tried can be lower, as the film itself can trap further carriers. A bond is any contact within 0.45 Å of the covalent radii's sum that no third atom bridges at over 80°. But two cations, or two anions, that have two N or O neighbours in common count as bonded only if they share a filled orbital near the gap. Formation energies have the Fermi level at the method's own valence edge, and exchange atoms with fcc Ag. They leave out what the glass itself gained, where undoing the defect shows a gain. If the Ag held all the change, its formal valence would be the charge. An atom's spin or share is that in its Voronoi cell. Where a state lists contacts between the film's cations, two that have an N or O neighbour in common appear only if they share a filled orbital near the gap. A real bond can be missing from that list.", "charges_tried": ["+3", "+2", "+1", "0", "−1"], "site": "1 of 6", "place_angstrom": [7.77, 8.19, 2.3], "the_host_cells_atoms_by_number_of_bonds_in_r2scan": {"N": {"2": 2, "3": 59, "4": 3}, "Si": {"4": 47, "5": 1}}, "structure_before_relaxing_made_from_the_r2scan_host": {"lattice_angstrom": [[10.575, -0.064, 0.261], [-0.064, 10.598, 0.263], [0.263, 0.264, 11.013]], "positions_angstrom": {"N1": [5.86, 10.84, 11.1], "N2": [1.04, 10.21, 10.11], "N3": [1.37, 6.85, 0.72], "N4": [6.43, 2.37, 1.78], "N5": [6.8, 9.66, 8.43], "N6": [8.39, 6.2, 10.45], "N7": [9.11, 1.7, 3.11], "N8": [3.41, 5.21, 10.64], "N9": [2.42, 2.71, 6.55], "N10": [6.67, 8.37, 11.04], "N11": [2.14, 8.82, 8.37], "N12": [4.31, 4.57, 7.54], "N13": [10.57, 7.93, 3.21], "N14": [2.46, 6.14, 8.75], "N15": [5.8, 4.85, 0.33], "N16": [7.61, 4.13, 3.67], "N17": [10.26, 10.36, 1.89], "N18": [6.0, 1.8, 7.98], "N19": [4.03, 0.7, 6.29], "N20": [7.78, 2.88, 6.27], "N21": [1.61, 2.52, 3.01], "N22": [7.38, 2.46, 10.07], "N23": [0.66, 5.0, 5.82], "N24": [8.38, 9.47, 3.97], "N25": [6.26, 0.21, 5.34], "N26": [8.85, 6.24, 7.53], "N27": [10.48, 2.3, 5.57], "N28": [8.78, 1.52, 8.12], "N29": [8.35, 6.68, 4.36], "N30": [3.2, 0.76, 8.81], "N31": [2.04, 1.33, 0.42], "N32": [7.31, 10.53, 1.84], "N33": [10.16, 8.44, 5.83], "N34": [1.06, 0.19, 6.83], "N35": [1.49, 5.61, 3.24], "N36": [4.04, 6.52, 1.69], "N37": [0.43, 5.0, 10.42], "N38": [5.37, 7.15, 4.33], "N39": [10.44, 2.09, 10.45], "N40": [3.53, 3.65, 1.97], "N41": [6.86, 6.54, 2.11], "N42": [10.54, 3.8, 8.13], "N43": [7.3, 8.27, 6.18], "N44": [0.49, 6.99, 7.58], "N45": [6.46, 5.39, 5.93], "N46": [9.54, 5.72, 2.01], "N47": [3.12, 4.54, 4.73], "N48": [3.68, 8.89, 10.78], "N49": [2.29, 3.32, 9.22], "N50": [8.63, 10.54, 10.34], "N51": [7.07, 4.43, 8.45], "N52": [9.64, 9.11, 8.41], "N53": [4.94, 8.86, 2.1], "N54": [4.69, 2.59, 10.42], "N55": [8.99, 0.14, 5.95], "N56": [4.15, 0.78, 2.23], "N57": [5.3, 2.98, 5.49], "N58": [2.66, 7.0, 5.89], "N59": [3.76, 9.32, 4.57], "N60": [6.28, 6.78, 8.38], "N61": [2.3, 9.06, 2.24], "N62": [4.75, 8.52, 6.75], "N63": [8.3, 3.71, 0.99], "N64": [0.56, 10.64, 4.13], "Si65": [5.8, 1.62, 9.67], "Si66": [0.72, 9.53, 2.73], "Si67": [7.63, 9.87, 5.49], "Si68": [2.42, 4.09, 3.21], "Si69": [3.72, 9.75, 2.94], "Si70": [4.95, 8.96, 0.35], "Si71": [2.12, 7.3, 7.59], "Si72": [2.7, 9.78, 9.67], "Si73": [0.77, 0.85, 11.01], "Si74": [4.17, 4.9, 0.93], "Si75": [7.39, 2.81, 8.03], "Si76": [10.58, 10.13, 5.98], "Si77": [6.89, 6.89, 5.23], "Si78": [8.92, 1.62, 9.87], "Si79": [9.34, 8.07, 4.35], "Si80": [0.84, 3.38, 6.35], "Si81": [9.26, 5.02, 0.46], "Si82": [5.87, 5.29, 7.54], "Si83": [10.4, 5.42, 7.49], "Si84": [5.35, 7.23, 2.63], "Si85": [7.79, 5.95, 8.82], "Si86": [7.97, 2.89, 2.5], "Si87": [0.63, 3.56, 9.45], "Si88": [6.81, 3.87, 5.22], "Si89": [6.26, 8.34, 7.6], "Si90": [1.91, 5.74, 4.95], "Si91": [9.7, 7.76, 7.34], "Si92": [5.56, 1.5, 6.33], "Si93": [8.32, 10.19, 8.65], "Si94": [6.71, 3.36, 0.37], "Si95": [8.81, 0.06, 2.5], "Si96": [3.34, 4.7, 8.97], "Si97": [7.46, 9.94, 11.36], "Si98": [8.1, 5.7, 3.0], "Si99": [3.16, 2.06, 9.98], "Si100": [0.45, 6.52, 2.19], "Si101": [6.74, 6.39, 0.4], "Si102": [1.89, 6.0, 10.43], "Si103": [9.05, 1.78, 6.37], "Si104": [2.88, 2.01, 1.82], "Si105": [3.81, 3.69, 6.05], "Si106": [0.2, 1.76, 3.68], "Si107": [4.66, 10.0, 5.84], "Si108": [2.61, 1.06, 7.12], "Si109": [0.65, 9.73, 8.48], "Si110": [2.79, 7.73, 1.17], "Si111": [4.08, 7.78, 5.33], "Si112": [5.81, 0.81, 1.54], "Ag113": [7.77, 8.19, 2.3]}}, "gap_in_hse06_ev": 4.44, "gap_in_r2scan_ev": 3.48, "levels": [{"charges": "+3/+2", "above_valence_edge_in_hse06_ev": 0.71, "below_conduction_edge_in_hse06_ev": 3.73, "above_valence_edge_in_r2scan_ev": -0.2, "notes_on_hse06": ["Here a carrier lies mainly on the film's atoms beyond the defect's first neighbours at charge +3 and +2, in a trap that the film has anyway or that the defect made."]}, {"charges": "+2/+1", "above_valence_edge_in_hse06_ev": 0.0, "below_conduction_edge_in_hse06_ev": 4.44, "above_valence_edge_in_r2scan_ev": -0.45, "notes_on_hse06": ["Here it lies below the valence edge, so charge +2 is at best metastable.", "Here a carrier lies mainly on the film's atoms beyond the defect's first neighbours at charge +2, in a trap that the film has anyway or that the defect made."]}, {"charges": "+1/0", "above_valence_edge_in_hse06_ev": 2.36, "below_conduction_edge_in_hse06_ev": 2.08, "above_valence_edge_in_r2scan_ev": 1.52}, {"charges": "0/−1", "above_valence_edge_in_hse06_ev": 1.86, "below_conduction_edge_in_hse06_ev": 2.58, "above_valence_edge_in_r2scan_ev": 1.24}, {"charges": "+3/+1", "above_valence_edge_in_hse06_ev": 0.35, "below_conduction_edge_in_hse06_ev": 4.08, "above_valence_edge_in_r2scan_ev": -0.33, "notes_on_hse06": ["Here a carrier lies mainly on the film's atoms beyond the defect's first neighbours at charge +3, in a trap that the film has anyway or that the defect made."]}, {"charges": "+1/−1", "above_valence_edge_in_hse06_ev": 2.11, "below_conduction_edge_in_hse06_ev": 2.33, "above_valence_edge_in_r2scan_ev": 1.38}], "vertical_levels": [{"from_charge": "0", "to_charge": "+1", "above_valence_edge_in_hse06_ev": 0.28, "below_conduction_edge_in_hse06_ev": 4.15}, {"from_charge": "0", "to_charge": "−1", "above_valence_edge_in_hse06_ev": 2.82, "below_conduction_edge_in_hse06_ev": 1.62}, {"from_charge": "−1", "to_charge": "0", "above_valence_edge_in_hse06_ev": 1.07, "below_conduction_edge_in_hse06_ev": 3.36}], "u_by_charge_in_hse06_ev": {"0": -0.5}, "states_in_hse06": [{"charge": "+3", "unpaired_electrons": 0, "carriers": "some trapped elsewhere in the film", "lowest_of_the_charges_tried_at_fermi_levels": "below 0.35 eV", "formation_energy_in_r2scan_ev": 0.85, "correction_included_in_hse06_ev": 2.55, "bonds_of_the_added_Ag": "N at 2.48, N at 2.50 Å", "new_bonds_between_anions": ["N14–N44 at 1.48 Å"], "trapped_pairs": [{"what": "two holes, in a new bond", "mainly_on": [{"atom": "N14", "from_the_added_atom_angstrom": 3.8, "bonds": "N at 1.48, Si at 1.79, Si at 1.80, Si at 1.87 Å"}, {"atom": "N44", "from_the_added_atom_angstrom": 3.3, "bonds": "N at 1.48, Si at 1.69, Si at 1.70 Å"}]}], "other_minima": [{"uncorrected_energy_over_this_in_hse06_ev": 0.43, "unpaired_electrons": 0}, {"uncorrected_energy_over_this_in_hse06_ev": 1.06, "unpaired_electrons": 2}], "unpaired_electrons_tried_in_either_method": [0, 2], "starts": {"HSE06": 5, "r²SCAN": 20}, "largest_force_ev_per_angstrom": 0.043, "relaxed_positions_of_atoms_that_moved_over_0.15_angstrom": {"N8": [3.46, 5.38, 10.47], "N14": [2.13, 6.15, 8.75], "N26": [9.03, 6.33, 7.62], "N40": [3.44, 3.68, 1.83], "N43": [7.48, 8.25, 6.3], "N44": [0.88, 6.55, 8.08], "Si71": [2.22, 7.42, 7.47], "Si91": [9.15, 7.95, 7.1], "Ag113": [9.78, 7.89, -0.2]}}, {"charge": "+2", "unpaired_electrons": 1, "carriers": "some trapped elsewhere in the film", "formation_energy_in_r2scan_ev": 0.65, "correction_included_in_hse06_ev": 1.37, "bonds_of_the_added_Ag": "N at 2.49, N at 2.60 Å", "atoms_with_most_spin": [{"atom": "N8", "spin": 0.44, "from_the_added_atom_angstrom": 5.0, "bonds": "Si at 1.71, Si at 1.75, Si at 1.76 Å"}, {"atom": "N14", "spin": 0.4, "from_the_added_atom_angstrom": 4.1, "bonds": "Si at 1.75, Si at 1.76, Si at 1.77 Å"}], "other_minima": [{"uncorrected_energy_over_this_in_hse06_ev": 0.61, "unpaired_electrons": 1}, {"uncorrected_energy_over_this_in_hse06_ev": 0.93, "unpaired_electrons": 1}], "unpaired_electrons_tried_in_either_method": [1], "starts": {"HSE06": 4, "r²SCAN": 18}, "largest_force_ev_per_angstrom": 0.021, "relaxed_positions_of_atoms_that_moved_over_0.15_angstrom": {"Ag113": [9.78, 7.99, -0.09]}}, {"charge": "+1", "unpaired_electrons": 0, "carriers": "on or beside the defect", "lowest_of_the_charges_tried_at_fermi_levels": "above 0.35 eV and below 2.11 eV", "formation_energy_in_r2scan_ev": 0.2, "correction_included_in_hse06_ev": 0.5, "bonds_of_the_added_Ag": "N at 2.48, N at 2.59 Å", "unpaired_electrons_tried_in_either_method": [0, 2], "starts": {"HSE06": 1, "r²SCAN": 11}, "largest_force_ev_per_angstrom": 0.009, "relaxed_positions_of_atoms_that_moved_over_0.15_angstrom": {"Ag113": [9.81, 7.94, -0.13]}}, {"charge": "0", "unpaired_electrons": 1, "carriers": "on or beside the defect", "formation_energy_in_r2scan_ev": 1.72, "bonds_of_the_added_Ag": "N at 2.48, Si at 2.52, N at 2.54 Å", "atoms_with_most_spin": [{"atom": "Si97", "spin": 0.37, "from_the_added_atom_angstrom": 2.5, "bonds": "N at 1.70, N at 1.76, N at 1.79, Ag at 2.52 Å"}, {"atom": "Ag113", "spin": 0.25}], "unpaired_electrons_tried_in_either_method": [1], "starts": {"HSE06": 1, "r²SCAN": 13}, "largest_force_ev_per_angstrom": 0.027, "relaxed_positions_of_atoms_that_moved_over_0.15_angstrom": {"N1": [5.68, 10.98, 11.1], "N54": [4.65, 2.77, 10.24], "Si97": [7.88, 9.56, 11.55], "Ag113": [9.86, 8.14, 0.36]}}, {"charge": "−1", "unpaired_electrons": 0, "carriers": "on or beside the defect", "lowest_of_the_charges_tried_at_fermi_levels": "above 2.11 eV", "formation_energy_in_r2scan_ev": 2.96, "correction_included_in_hse06_ev": -0.16, "bonds_of_the_added_Ag": "Si at 2.40, N at 2.42, N at 2.53 Å", "unpaired_electrons_tried_in_either_method": [0], "starts": {"HSE06": 1, "r²SCAN": 16}, "largest_force_ev_per_angstrom": 0.025, "relaxed_positions_of_atoms_that_moved_over_0.15_angstrom": {"N1": [5.6, 11.05, 11.09], "N50": [8.45, 10.58, 10.34], "N54": [4.6, 2.87, 10.11], "Si70": [5.06, 9.11, 0.28], "Si96": [3.42, 4.58, 9.07], "Si97": [8.07, 9.41, 11.59], "Ag113": [9.95, 8.07, 0.41]}}]}